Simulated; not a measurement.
{"series": "The ions of NiF₂₋ₙ(OH)ₙ, in the gas", "what_changes": "the number of F ligands that OH replaces, n", "about": "These values are gathered from the members' own records, and the series may have further members that aren't given here. A pair of members is compared in the methods that have both. The methods disagree on it if two put it in opposite orders, each by more than any stated margin, and it's otherwise too close to tell if one is within that margin. Signs are counted likewise. A percentage is null where the mean size is within the margin. Agreement between methods doesn't show that they're right.", "quantities": [{"quantity": "the vertical ionisation energy, in eV", "methods_and_checks": ["Single points in PySCF, in a triple-zeta basis with diffuse functions (quadruple zeta for CCSD(T)), on ωB97X-D3(BJ) structures, with a shared spin–orbit shift and, unless the value is vertical, zero-point energy. A member may never have been made. The check that follows covers only the members that are marked as within it. On 24 measured vertical ionisation energies of transition metals' compounds (d⁰ and d¹⁰ halides and oxides, metallocenes and two carbonyls), ωB97M-V is off by a mean of 0.22 eV (2.3%), which passes the limit of 5% that was set beforehand, as do its trends."], "members": [{"member": "NiF2", "ωB97M-V": 12.5, "PBE0-D3(BJ)": 12.18, "r²SCAN-D4": 11.78, "B2GP-PLYP-D3(BJ)": 12.56, "CCSD(T)": 12.51}, {"member": "NiF(OH)", "note": "In B2GP-PLYP-D3(BJ), NiF(OH)⁺ at the neutral's structure slid away from the electronic state that it started in.", "ωB97M-V": 11.22, "PBE0-D3(BJ)": 10.98, "r²SCAN-D4": 10.72, "B2GP-PLYP-D3(BJ)": 11.51, "CCSD(T)": 11.38}, {"member": "Ni(OH)2", "note": "In B2GP-PLYP-D3(BJ), Ni(OH)2⁺ at the neutral's structure slid away from the electronic state that it started in.", "ωB97M-V": 10.58, "PBE0-D3(BJ)": 10.25, "r²SCAN-D4": 9.98, "B2GP-PLYP-D3(BJ)": 10.9, "CCSD(T)": 10.71}], "agreement": {"margin": 0.05, "all methods": {"on_each_member's_sign": {"agree": 3, "disagree": 0}, "on_each_pair's_order": {"agree": 3, "disagree": 0}}, "PBE0-D3(BJ) against ωB97M-V": {"on_each_member's_sign": {"agree": 3, "disagree": 0}, "on_each_pair's_order": {"agree": 3, "disagree": 0}, "mean_difference": -0.297, "mean_absolute_difference_as_percent_of_the_mean_size": 2.6, "mean_absolute_difference_in_changes_between_members_as_percent_of_their_mean_size": 4.7}, "r²SCAN-D4 against ωB97M-V": {"on_each_member's_sign": {"agree": 3, "disagree": 0}, "on_each_pair's_order": {"agree": 3, "disagree": 0}, "mean_difference": -0.607, "mean_absolute_difference_as_percent_of_the_mean_size": 5.3, "mean_absolute_difference_in_changes_between_members_as_percent_of_their_mean_size": 11.5}, "B2GP-PLYP-D3(BJ) against ωB97M-V": {"on_each_member's_sign": {"agree": 3, "disagree": 0}, "on_each_pair's_order": {"agree": 3, "disagree": 0}, "mean_difference": 0.223, "mean_absolute_difference_as_percent_of_the_mean_size": 2.0, "mean_absolute_difference_in_changes_between_members_as_percent_of_their_mean_size": 13.5}, "CCSD(T) against ωB97M-V": {"on_each_member's_sign": {"agree": 3, "disagree": 0}, "on_each_pair's_order": {"agree": 3, "disagree": 0}, "mean_difference": 0.1, "mean_absolute_difference_as_percent_of_the_mean_size": 0.9, "mean_absolute_difference_in_changes_between_members_as_percent_of_their_mean_size": 7.8}}}, {"quantity": "the adiabatic ionisation energy, in eV", "methods_and_checks": ["Single points in PySCF, in a triple-zeta basis with diffuse functions (quadruple zeta for CCSD(T)), on ωB97X-D3(BJ) structures, with a shared spin–orbit shift and, unless the value is vertical, zero-point energy. A member may never have been made. Each ion has the lowest form that any start reached. Other isomers weren't searched for, and may lie lower. The check that follows covers only the members that are marked as within it. On 23 measured adiabatic ionisation energies of transition metals' compounds (small oxides, carbonyls, Cp compounds and three monofluorides), ωB97M-V is off by a mean of 0.22 eV (2.9%), which passes the limit of 5% that was set beforehand, as do its trends."], "members": [{"member": "NiF2", "ωB97M-V": 12.28, "PBE0-D3(BJ)": 11.97, "r²SCAN-D4": 11.67, "B2GP-PLYP-D3(BJ)": 12.34, "CCSD(T)": 12.28}, {"member": "NiF(OH)", "ωB97M-V": 11.07, "PBE0-D3(BJ)": 10.81, "r²SCAN-D4": 10.56, "B2GP-PLYP-D3(BJ)": 11.33, "CCSD(T)": 11.19}, {"member": "Ni(OH)2", "ωB97M-V": 10.25, "PBE0-D3(BJ)": 9.98, "r²SCAN-D4": 9.71, "B2GP-PLYP-D3(BJ)": 10.73, "CCSD(T)": 10.38}], "agreement": {"margin": 0.05, "all methods": {"on_each_member's_sign": {"agree": 3, "disagree": 0}, "on_each_pair's_order": {"agree": 3, "disagree": 0}}, "PBE0-D3(BJ) against ωB97M-V": {"on_each_member's_sign": {"agree": 3, "disagree": 0}, "on_each_pair's_order": {"agree": 3, "disagree": 0}, "mean_difference": -0.28, "mean_absolute_difference_as_percent_of_the_mean_size": 2.5, "mean_absolute_difference_in_changes_between_members_as_percent_of_their_mean_size": 2.5}, "r²SCAN-D4 against ωB97M-V": {"on_each_member's_sign": {"agree": 3, "disagree": 0}, "on_each_pair's_order": {"agree": 3, "disagree": 0}, "mean_difference": -0.553, "mean_absolute_difference_as_percent_of_the_mean_size": 4.9, "mean_absolute_difference_in_changes_between_members_as_percent_of_their_mean_size": 4.9}, "B2GP-PLYP-D3(BJ) against ωB97M-V": {"on_each_member's_sign": {"agree": 3, "disagree": 0}, "on_each_pair's_order": {"agree": 3, "disagree": 0}, "mean_difference": 0.267, "mean_absolute_difference_as_percent_of_the_mean_size": 2.4, "mean_absolute_difference_in_changes_between_members_as_percent_of_their_mean_size": 20.7}, "CCSD(T) against ωB97M-V": {"on_each_member's_sign": {"agree": 3, "disagree": 0}, "on_each_pair's_order": {"agree": 3, "disagree": 0}, "mean_difference": 0.0833, "mean_absolute_difference_as_percent_of_the_mean_size": 0.7, "mean_absolute_difference_in_changes_between_members_as_percent_of_their_mean_size": 6.4}}}, {"quantity": "the adiabatic electron affinity, in eV", "methods_and_checks": ["Single points in PySCF, in a triple-zeta basis with diffuse functions (quadruple zeta for CCSD(T)), on ωB97X-D3(BJ) structures, with a shared spin–orbit shift and, unless the value is vertical, zero-point energy. A member may never have been made. Each ion has the lowest form that any start reached. Other isomers weren't searched for, and may lie lower. The check that follows covers only the members that are marked as within it. On 36 measured adiabatic electron affinities of transition metals' compounds (mostly oxides and carbonyls, with only two halides), ωB97M-V is off by a mean of 0.20 eV (9.8%), which passes the limit of 12% that was set beforehand, as do its trends."], "members": [{"member": "NiF2", "note": "In the reference determinant of B2GP-PLYP-D3(BJ), NiF2⁻ is a mixture of spins (⟨S²⟩ is 1.19, against 0.75 for a pure doublet), which makes B2GP-PLYP-D3(BJ) less sure.", "ωB97M-V": 2.22, "PBE0-D3(BJ)": 2.14, "r²SCAN-D4": 2.08, "B2GP-PLYP-D3(BJ)": 2.16, "CCSD(T)": 2.22}, {"member": "NiF(OH)", "note": "In the reference determinant of B2GP-PLYP-D3(BJ), NiF(OH)⁻ is a mixture of spins (⟨S²⟩ is 1.20, against 0.75 for a pure doublet), which makes B2GP-PLYP-D3(BJ) less sure.", "ωB97M-V": 1.88, "PBE0-D3(BJ)": 1.8, "r²SCAN-D4": 1.77, "B2GP-PLYP-D3(BJ)": 1.86, "CCSD(T)": 1.98}, {"member": "Ni(OH)2", "note": "In the reference determinant of B2GP-PLYP-D3(BJ), Ni(OH)2⁻ is a mixture of spins (⟨S²⟩ is 1.22, against 0.75 for a pure doublet), which makes B2GP-PLYP-D3(BJ) less sure.", "ωB97M-V": 1.62, "PBE0-D3(BJ)": 1.53, "r²SCAN-D4": 1.54, "B2GP-PLYP-D3(BJ)": 1.58, "CCSD(T)": 1.76}], "agreement": {"margin": 0.05, "all methods": {"on_each_member's_sign": {"agree": 3, "disagree": 0}, "on_each_pair's_order": {"agree": 3, "disagree": 0}}, "PBE0-D3(BJ) against ωB97M-V": {"on_each_member's_sign": {"agree": 3, "disagree": 0}, "on_each_pair's_order": {"agree": 3, "disagree": 0}, "mean_difference": -0.0833, "mean_absolute_difference_as_percent_of_the_mean_size": 4.4, "mean_absolute_difference_in_changes_between_members_as_percent_of_their_mean_size": 1.7}, "r²SCAN-D4 against ωB97M-V": {"on_each_member's_sign": {"agree": 3, "disagree": 0}, "on_each_pair's_order": {"agree": 3, "disagree": 0}, "mean_difference": -0.11, "mean_absolute_difference_as_percent_of_the_mean_size": 5.8, "mean_absolute_difference_in_changes_between_members_as_percent_of_their_mean_size": 10.0}, "B2GP-PLYP-D3(BJ) against ωB97M-V": {"on_each_member's_sign": {"agree": 3, "disagree": 0}, "on_each_pair's_order": {"agree": 3, "disagree": 0}, "mean_difference": -0.04, "mean_absolute_difference_as_percent_of_the_mean_size": 2.1, "mean_absolute_difference_in_changes_between_members_as_percent_of_their_mean_size": 6.7}, "CCSD(T) against ωB97M-V": {"on_each_member's_sign": {"agree": 3, "disagree": 0}, "on_each_pair's_order": {"agree": 3, "disagree": 0}, "mean_difference": 0.08, "mean_absolute_difference_as_percent_of_the_mean_size": 4.2, "mean_absolute_difference_in_changes_between_members_as_percent_of_their_mean_size": 23.3}}}, {"quantity": "the peak of the total cross section for ionisation by electrons, in Å²", "methods_and_checks": ["The binary-encounter-Bethe (BEB) model, on PySCF's Hartree–Fock orbitals with its threshold moved to DFT's ionisation energy, or on G₀W₀'s levels from ωB97X-D3(BJ). Both have core potentials beyond Ne. On 1 measured peak cross section of a transition metal's compound, BEB on Hartree–Fock's levels is off by 0.30 Å² (2.0%), but that is too few to judge."], "members": [{"member": "NiF2", "BEB on Hartree–Fock's levels": 4.67, "BEB on G₀W₀'s levels": 5.67}, {"member": "NiF(OH)", "note": "Hartree–Fock's electronic state is only partly like DFT's, so the sum on its levels is rougher than usual.", "BEB on Hartree–Fock's levels": 5.54, "BEB on G₀W₀'s levels": 6.6}, {"member": "Ni(OH)2", "BEB on Hartree–Fock's levels": 6.48, "BEB on G₀W₀'s levels": 7.74}], "agreement": {"BEB on G₀W₀'s levels against BEB on Hartree–Fock's levels": {"on_each_member's_sign": {"agree": 3, "disagree": 0}, "on_each_pair's_order": {"agree": 3, "disagree": 0}, "mean_difference": 1.11, "mean_absolute_difference_as_percent_of_the_mean_size": 19.9, "mean_absolute_difference_in_changes_between_members_as_percent_of_their_mean_size": 14.4}}}, {"quantity": "the mean static electronic polarisability, in Å³", "methods_and_checks": ["ωB97M-V without its VV10 term, in PySCF, with all electrons in x2c-TZVPPall and diffuse functions. The polarisability is the electronic part alone, from the dipole in small static fields. The check that follows covers only the members that are marked as within it. On 16 measured polarisabilities (of hydrides, halides, three metallocenes and OsO4), ωB97M-V is off by a mean of 0.31 Å³ (3.6%), which passes the limit of 6% that was set beforehand, as do its trends."], "members": [{"member": "NiF2", "ωB97M-V": 3.47}, {"member": "NiF(OH)", "ωB97M-V": 4.35}, {"member": "Ni(OH)2", "ωB97M-V": 5.28}]}]}